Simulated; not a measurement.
{"formula": "C31H16BF13N2", "space_group": "P1", "property": "orbital make-up of the electronic states", "method": {"name": "r²SCAN+rVV10, with Löwdin's projections of the states", "program": "our DFT code", "known_error": "In our tests on 61 crystals, our DFT code and VASP agreed within 0.05 eV on a centre and 1 point on a share nine times in ten, but another choice of orbitals often changes a share by 10 to 60% of itself, and typically moves a centre by 0.1 eV, or by 0.3 for an early metal's d and 0.7 for a metal's p."}, "notes": ["Our DFT code projects the states on free atoms' orbitals, made orthogonal by Löwdin's method, and our own script averages over energy, so counts and shares are approximate.", "A shell's centre is the mean energy of the middle 80% of its filled states, over all its element's atoms, and its marks are the means around their 10% and 90% points. Its count includes its share of the bonds, so a formally empty shell has one too.", "What a shell has below the lowest energy that is counted, as in the 2s bands of N, O and F, is left out, so its count can be short.", "Energies are from the valence-band top, and states are counted down to −12 eV. A shell may have gaps between its marks, so its centre is a mean and needn't be a level. Weight in a distant band can pull a mark far out, and the centre too.", "The shares of the highest filled and the lowest empty state are means over any states that are degenerate with them. Those within 0.3 eV can differ, since a flatter band nearby can outweigh that state.", "The rest of the states lies in shells that aren't named, such as most elements' outer s, or in no orbital, as between the atoms."], "caution": "The crystal's structure or ground state is in some doubt; see the notes after the results.", "values": {"filled_shells": {"C 2p": {"electrons_per_atom": 2.6, "centre_eV": -5.41, "lower_mark_eV": -9.9, "upper_mark_eV": -1.4}, "H 1s": {"electrons_per_atom": 0.7, "centre_eV": -5.79, "lower_mark_eV": -9.7, "upper_mark_eV": -3.4}, "B 2p": {"electrons_per_atom": 1.1, "centre_eV": -7.01, "lower_mark_eV": -9.1, "upper_mark_eV": -4.7}, "N 2p": {"electrons_per_atom": 3.5, "centre_eV": -5.55, "lower_mark_eV": -9.7, "upper_mark_eV": -1.2}, "F 2p": {"electrons_per_atom": 5.1, "centre_eV": -6.39, "lower_mark_eV": -9.8, "upper_mark_eV": -4.0}}, "shares_within_0.3_eV_of_the_valence_band_top_percent": {"C 2p": 96, "H 1s": 1, "F 2p": 1, "the rest": 1}, "shares_within_0.3_eV_of_the_conduction_band_bottom_percent": {"C 2p": 87, "N 2p": 6, "H 1s": 2, "F 2p": 1, "the rest": 3}, "shares_of_the_highest_filled_state_percent": {"C 2p": 96, "H 1s": 1, "F 2p": 1, "N 2p": 1, "the rest": 1}, "shares_of_the_lowest_empty_state_percent": {"C 2p": 87, "N 2p": 7, "H 1s": 2, "F 2p": 1, "the rest": 3}}, "structure": {"cell": {"a": 7.189, "b": 9.824, "c": 9.965, "alpha": 92.05, "beta": 100.52, "gamma": 109.82}, "sites": [["C", "1a", 0, 0, 0], ["C", "1a", 0.0101, 0.9021, 0.7983], ["C", "1a", 0.0367, 0.5251, 1.0026], ["C", "1a", 0.0635, 0.0871, 0.1326], ["C", "1a", 0.0894, 0.4132, 0.9502], ["C", "1a", 0.0977, 0.8889, 0.6868], ["C", "1a", 0.1787, 0.2625, 0.3807], ["C", "1a", 0.1985, 0.6495, 0.0929], ["C", "1a", 0.237, 0.3541, 0.515], ["C", "1a", 0.2496, 0.1091, 0.2195], ["C", "1a", 0.2936, 0.9793, 0.6813], ["C", "1a", 0.3065, 0.1959, 0.3431], ["C", "1a", 0.3703, 0.8763, 0.4583], ["C", "1a", 0.4186, 0.9759, 0.586], ["C", "1a", 0.5864, 0.1603, 0.755], ["C", "1a", 0.6011, 0.0882, 0.635], ["C", "1a", 0.6284, 0.7297, 0.7247], ["C", "1a", 0.692, 0.4043, 0.8867], ["C", "1a", 0.7405, 0.2881, 0.8374], ["C", "1a", 0.7451, 0.5658, 0.3512], ["C", "1a", 0.7844, 0.7124, 0.336], ["C", "1a", 0.8025, 0.9056, 0.9408], ["C", "1a", 0.806, 0.841, 0.8162], ["C", "1a", 0.8207, 0.5253, 0.4756], ["C", "1a", 0.8389, 0.5221, 0.9695], ["C", "1a", 0.8973, 0.8156, 0.4457], ["C", "1a", 0.9424, 0.2962, 0.8669], ["C", "1a", 0.937, 0.6307, 0.5825], ["C", "1a", 0.9334, 0.1516, 0.1734], ["C", "1a", 0.9775, 0.7779, 0.5706], ["C", "1a", 0.9916, 0.2401, 0.2959], ["H", "1a", 0.2435, 0.4154, 0.9765], ["H", "1a", 0.2584, 0.8953, 0.3787], ["H", "1a", 0.3105, 0.7617, 0.4753], ["H", "1a", 0.3498, 0.0581, 0.1901], ["H", "1a", 0.4499, 0.2116, 0.4103], ["H", "1a", 0.5063, 0.8945, 0.4167], ["H", "1a", 0.4905, 0.7234, 0.7595], ["H", "1a", 0.5385, 0.4019, 0.8595], ["H", "1a", 0.6111, 0.7537, 0.6181], ["H", "1a", 0.641, 0.622, 0.7259], ["H", "1a", 0.6726, 0.8866, 0.9869], ["H", "1a", 0.7308, 0.1198, 0.5873], ["H", "1a", 0.7887, 0.1351, 0.1072], ["H", "1a", 0.8, 0.6115, 1.0072], ["H", "1a", 0.8915, 0.2914, 0.3251], ["H", "1a", 0.9826, 0.2081, 0.8276], ["B", "1a", 0.3492, 0.0942, 0.9286], ["N", "1a", 0.1241, 0.9981, 0.9133], ["N", "1a", 0.4011, 0.0938, 0.7834], ["F", "1a", 0.12, 0.292, 0.6039], ["F", "1a", 0.1304, 0.7533, 0.1328], ["F", "1a", 0.2192, 0.4861, 0.5008], ["F", "1a", 0.282, 0.6064, 0.2093], ["F", "1a", 0.3514, 0.7146, 0.0296], ["F", "1a", 0.3783, 0.2323, 0.985], ["F", "1a", 0.4295, 0.3795, 0.5787], ["F", "1a", 0.4728, 0.0338, 0.0124], ["F", "1a", 0.6374, 0.4655, 0.2475], ["F", "1a", 0.7149, 0.7529, 0.2171], ["F", "1a", 0.7837, 0.3853, 0.4921], ["F", "1a", 0.9276, 0.9551, 0.4297], ["F", "1a", 1.0117, 0.588, 0.6989]], "relaxed_in": "r²SCAN+rVV10", "starting_structure": "a measured one from the Crystallography Open Database"}, "ground_state": {"method": "r²SCAN+rVV10", "program": "our DFT code", "energy_above_hull_meV_per_atom": 312, "magnetic_order": "none"}, "notes_on_the_results": {"notes": ["The remaining notes are on the crystal's structure and ground state.", "In our tests on crystals of molecules, so narrow a gap in r²SCAN+rVV10 was typically 25 to 40% narrower than HSE06's, which may itself be too narrow."]}, "run_times": {"this_property": ["Our DFT code, r²SCAN+rVV10 single point with density of states (63 atoms, 36 k-points, 324-point k-mesh for the density of states): 8.8 min on 16 vCPUs (Intel Xeon)."]}}